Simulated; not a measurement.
{"formula": "LaCo2Al10", "space_group": "Cmcm", "property": "orbital make-up of the electronic states", "method": {"name": "r²SCAN, with Löwdin's projections of the states", "program": "our DFT code", "known_error": "In our tests on 61 crystals, our DFT code and VASP agreed within 0.05 eV on a centre and 1 point on a share nine times in ten, but another choice of orbitals often changes a share by 10 to 60% of itself, and typically moves a centre by 0.1 eV, or by 0.3 for an early metal's d and 0.7 for a metal's p."}, "notes": ["Our DFT code projects the states on free atoms' orbitals, made orthogonal by Löwdin's method, and our own script averages over energy, so counts and shares are approximate.", "A shell's centre is the mean energy of the middle 80% of its filled states, over all its element's atoms, and its marks are the means around their 10% and 90% points. Its count includes its share of the bonds, so a formally empty shell has one too.", "Energies are from the Fermi level, and states are counted down to −12 eV, or −17 for La 5d and Al 3p. A shell may have gaps between its marks, so its centre is a mean and needn't be a level. Weight in a distant band can pull a mark far out, and the centre too.", "Densities of states are of both spins, and are converged to about 5%, except beside narrow peaks and in dips. Those at the Fermi level are averaged over about 0.1 eV, so beside a steep edge they take in its tail.", "The rest of the states lies in shells that aren't named, such as most elements' outer s, or in no orbital, as between the atoms. Most metals' empty p shells aren't projected on, so their neighbours' counts and shares take in part of that weight.", "The d shell of La is wide enough to take in part of the neighbours' states, so its weight in the filled states and at the Fermi level can be too high.", "The f shell of La is empty in the free atom, so its count is mixed in from other states, and its weight in the filled states and at the Fermi level depends much on the projection.", "The remaining notes are on the crystal's structure and ground state.", "r²SCAN puts the magnetic metals Cr, Fe and Co too low in energy beside many of their compounds, so one that has been made can seem unstable, most of all where that element is among its competing phases."], "structure": {"cell": {"a": 8.913, "b": 10.204, "c": 8.986}, "sites": [["La", "4c", 0, 0.122, 0.25], ["Co", "8d", 0.25, 0.25, 0], ["Al", "8e", 0.2281, 0, 0], ["Al", "8f", 0, 0.1627, 0.5997], ["Al", "8f", 0, 0.3779, 0.0525], ["Al", "8g", 0.1476, 0.6266, 0.25], ["Al", "8g", 0.2315, 0.3626, 0.25]], "relaxed_in": "r²SCAN", "starting_structure": "a guess, made by putting other elements into a known structure and scaling its cell"}, "values": {"filled_shells": {"La 5d": {"electrons_per_atom": 2.7, "centre_eV": -3.1, "lower_mark_eV": -6.8, "upper_mark_eV": -0.7}, "La 4f": {"electrons_per_atom": 0.2, "centre_eV": -1.85, "lower_mark_eV": -4.6, "upper_mark_eV": -0.4}, "Co 3d": {"electrons_per_atom": 8.1, "centre_eV": -2.09, "lower_mark_eV": -3.7, "upper_mark_eV": -1.1}, "Al 3p": {"electrons_per_atom": 2.1, "centre_eV": -4.31, "lower_mark_eV": -8.6, "upper_mark_eV": -1.3}}, "states_at_the_fermi_level_per_eV_per_atom": 0.32, "mean_states_per_eV_per_atom_in_ranges_from_the_fermi_level": {"−1.5 to 0 eV": 0.37, "−0.3 to 0 eV": 0.23, "0 to 0.3 eV": 0.4, "0 to 1.5 eV": 0.51}, "shares_at_the_fermi_level_percent": {"Al 3p": 37, "Co 3d": 27, "La 5d": 14, "La 4f": 3, "the rest": 20}, "states_at_the_fermi_level_per_eV_per_atom_of_its_element": {"La 5d": 0.58, "La 4f": 0.11, "Co 3d": 0.56, "Al 3p": 0.16}}, "ground_state": {"method": "r²SCAN", "program": "our DFT code", "energy_above_hull_meV_per_atom": 24, "magnetic_order": "none"}, "notes_on_the_results": {"notes": ["Within 1.5 eV of the Fermi level the density of states, per eV and atom and averaged over about 0.1 eV, is highest (0.93) at the lower end of that range. Within 1.5 eV of the Fermi level it is lowest (0.19) at −0.35 eV."]}, "run_times": {"this_property": ["Our DFT code, r²SCAN single point with density of states (26 atoms, 144 k-points, 800-point k-mesh for the density of states): 67 s on 16 vCPUs (AMD EPYC)."]}}